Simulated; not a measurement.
{"series": "Guests put into the same voids of amorphous Ta₅₀C₂₅N₂₅, in which only the guest changes", "guest": "Cu", "host": "amorphous Ta₅₀C₂₅N₂₅", "what": "One extra Cu atom, put in turn into each cell's roomiest void and the roomiest that lies 4.5 Å or more from that, and the lowest way that was found out of the place in which it comes to rest. That can be the site of a host atom, which it has pushed away. These are single hops, often uphill or with neighbours moving too, and not a path across the film.", "method": "Plane-wave PAW DFT in our DFT code, in neutral cells at the host's own lattice, with a Gaussian smearing of 0.1 eV and no vibrational terms. r²SCAN relaxed the atoms to about 0.025 eV/Å, and ran climbing-image elastic bands to 0.06, at the one k-point (¼, ¼, ¼) and without the program's default test that a top has only one unstable direction. Its energies are single points with a search for lower electronic states, on a shifted 2×2×2 mesh, with a smooth cutoff centred on 510 eV, and are extrapolated to no smearing. PBEsol and RPBE have the same structures, scaled to the host's volume in that functional, with no relaxation or search of their own, so a very low barrier can come out negative. They start from r²SCAN's state, or for a foreign guest from V to Ni afresh, with a moment on it.", "search": "The learned potential PET-MAD-S 1.6 let the guest fall, up to six times, to any lower state that it found within 2 Å or behind a barrier under 0.3 eV. It then pulled it in up to 16 directions until it rested in a well 2 Å or more away, and relaxed up to six of those paths. r²SCAN ran up to four of the lowest. From r²SCAN's start, the learned potential PET-MAD then made bands to up to 32 points around the guest, and r²SCAN ran up to three of the lowest. Where r²SCAN met a lower start, both searches proposed again from there, for up to six rounds in all. r²SCAN's lowest band from the last start that moves the guest 1.8 Å or more is given, with any that ends in a well preferred.", "definitions": "The solution energy is the cell's with the guest, less the host's and that of an atom of the guest's element. Where the host relaxed to a lower state once the guest was taken out, that state is the reference (host_settled_by_eV). The barrier is the path's top over its start, and the top over the element is the sum of those two. Any settling of the glass along the path counts in its top and end. An element's reference is its crystal, relaxed in each functional: face-centred cubic Cu. A rate is (kT/h) exp(−barrier/kT), with that prefactor assumed, for a guest that is already at the start. It ignores the hop back, and so is no rate of diffusion. Neighbours lie within 0.45 Å of the sum of the two covalent radii. Charges and volumes are Bader's, and are null where the program warned of unstable basins at or beside the guest, and for Be, whose charges proved erratic. Moments are Hirshfeld's, and in a host that is otherwise no magnet a small one on the cell alone may be an artefact. atoms_near lists those within 3.6 Å of the guest, by their x, y and z from it in Å. band is at the one k-point, and gives each image's distance of the guest from its start in Å, and its energy in eV. Of the other bands, an unfinished one was usually stopped as too high, so its top is no saddle, and one to no well ends under 0.05 eV below its top. band's_warnings are the program's own codes. estimated_change_at_a_relaxed_volume_eV comes from the pressures and the bulk modulus, and isn't included in any value.", "lab_check": "This missed its check. It rests on three loose measurements of Cu's activation energy, with a mark of 25% on average. The last probably includes the energy of solution, and our mean top over the element is 58% under it. We found no value that we could use for amorphous Ta–N, Ta–Si–N, Ti–Si–N, W–N or a carbide. In 32 scored cases in metallic glasses the same barrier was on average 53% off, and too low in all. So these single hops' barriers and rates shouldn't be taken for those of long-range diffusion. No solution energy was checked.", "known_errors": "Sites differ, so in nitrides and carbides a case's mean solution energy has a standard error of about 0.24 eV (34% of its typical size), and its mean barrier one of 0.23 eV (18%). In other hosts those are 0.16 eV (26%) and 0.18 eV (16%). A missed path leaves a barrier too high, and a missed site leaves a solution energy too high and usually its barrier too low. A settling of the glass that no run exposed counts as binding, and leaves a solution energy too low. The later rounds of the search lowered the first round's top by over 0.1 eV in 161 of 791 voids. In 5% of hops the motion across the top is chiefly the host's, so the barrier of the guest's own step may differ. In 15 cases, a search twice as hard from another seed moved 90 solution energies by a mean of 0.24 eV (31% of their mean size): 22 down and 14 up by over 0.1 eV, and at worst by 2.0. It moved 88 barriers by a mean of 0.29 eV (22% of their mean size): 22 down and 24 up by over 0.1 eV, and at worst by 2.5. It moved those 15 cases' mean barriers by a mean of 0.16 eV (12% of their mean size). Going from the one k-point to the mesh moved 1309 barriers of voids and vacancies by a mean of 0.05 eV (5% of their mean size), and a 3×3×3 mesh then moved 16 voids' barriers by a mean of 0.02 eV (1% of their mean size). VASP's r²SCAN, on the same structures, differed from 23 barriers by a mean of 0.005 eV (0.5% of their mean size). The test of a top's order left 13 voids' barriers unchanged, 12 of them in metallic glasses. Three more, in trial cells of nitrides, gave no comparison, as the repeat found a lower start. No larger cell was tried.", "the_host": {"cells": "3 periodic cells with no surface, chosen from four or five for a low energy and no strong Bragg peak, though so small a cell can be partly ordered or demixed. Learned potentials quenched them from the melt (NEP89, under 1 GPa, at about 800 K/ps; PET-MAD-S 1.6 at about 400 K/ps), with springs to keep hot anions from pairing. The learned PET-MAD-S 1.6 annealed each briefly and kept whichever of 370 or more local disturbances, swaps of unlike atoms among them, lowered it, and r²SCAN relaxed it to about zero stress. Such a glass can still settle further, and a deposited film can be more porous, less pure or crystalline.", "atoms_in_a_cell": {"C": 28, "N": 28, "Ta": 56}, "in_r²SCAN_without_spin": {"density_g_cm3": 13.26, "one_cell's_rough_bulk_modulus_GPa": 240, "states_at_the_Fermi_level_per_eV_and_atom": 0.29, "mean_Bader_charges_e": {"C": -1.75, "N": -1.7, "Ta": 1.73}}}, "over_the_voids": {"solution_energy_eV": {"count": 6, "mean": {"PBEsol": 0.44, "RPBE": 0.75}, "r²SCAN's_range": [0.09], "r²SCAN's_standard_error": 0.15, "methods'_agreement_beyond_0.05_eV": {"on_each_member's_sign": {"agree": 5, "disagree": 1}, "on_each_pair's_order": {"agree": 12, "disagree": 0, "too_close_to_tell": 3}}}, "barrier_eV": {"count": 6, "mean": {"r²SCAN": 1.47, "PBEsol": 1.49, "RPBE": 1.38}, "r²SCAN's_range": [0.86, 2.36], "r²SCAN's_standard_error": 0.23, "methods'_agreement_beyond_0.05_eV": {"on_each_member's_sign": {"agree": 6, "disagree": 0}, "on_each_pair's_order": {"agree": 13, "disagree": 1, "too_close_to_tell": 1}}}, "top_over_the_element_eV": {"count": 6, "mean": {"r²SCAN": 2.17, "PBEsol": 1.93, "RPBE": 2.13}, "r²SCAN's_range": [1.35], "r²SCAN's_standard_error": 0.27, "methods'_agreement_beyond_0.05_eV": {"on_each_member's_sign": {"agree": 6, "disagree": 0}, "on_each_pair's_order": {"agree": 13, "disagree": 1, "too_close_to_tell": 1}}}}, "voids": [{"cell": 1, "solution_energy_eV": {"r²SCAN": 0.84, "PBEsol": 0.55, "RPBE": 0.84}, "barrier_eV": {"r²SCAN": 0.98, "PBEsol": 0.87, "RPBE": 0.97}, "top_over_the_element_eV": {"r²SCAN": 1.82, "PBEsol": 1.42, "RPBE": 1.81}, "end_over_start_eV": {"r²SCAN": 0.45, "PBEsol": 0.21, "RPBE": 0.55}, "log10_of_the_hop's_rate_per_s": {"100 °C": {"r²SCAN": -0.3, "PBEsol": 1.1, "RPBE": -0.2, "spread": 1.4}, "400 °C": {"r²SCAN": 5.8, "PBEsol": 6.6, "RPBE": 5.9, "spread": 0.8}}, "in_r²SCAN": {"start's_distance_from_the_void_Å": 0.5, "at_the_start": {"neighbours": {"C": {"count": 1, "shortest_Å": 1.98, "mean_Å": 1.98}, "N": {"count": 1, "shortest_Å": 2.33, "mean_Å": 2.33}, "Ta": {"count": 9, "shortest_Å": 2.61, "mean_Å": 2.92}}, "charge_e": -0.08, "volume_Å³": 12.9, "moment_μB": 0.0}, "host_atoms_displaced_over_1_Å_at_the_start": {}, "rise_in_the_cell's_pressure_on_insertion_GPa": 0.67, "estimated_change_at_a_relaxed_volume_eV": {"solution_energy": -0.01, "barrier": -0.01}, "at_the_top": {"neighbours": {"C": {"count": 2, "shortest_Å": 1.91, "mean_Å": 1.92}, "N": {"count": 1, "shortest_Å": 2.11, "mean_Å": 2.11}, "Ta": {"count": 6, "shortest_Å": 2.6, "mean_Å": 2.85}}, "charge_e": 0.18, "volume_Å³": 12.3, "moment_μB": 0.0}, "moving_most_across_the_top": "Ta, 3.1 Å from the guest", "at_the_end": {"neighbours": {"C": {"count": 2, "shortest_Å": 1.92, "mean_Å": 1.93}, "N": {"count": 1, "shortest_Å": 2.02, "mean_Å": 2.02}, "Ta": {"count": 7, "shortest_Å": 2.56, "mean_Å": 2.96}}, "charge_e": 0.3, "volume_Å³": 11.4, "moment_μB": 0.0}, "jump_Å": 1.82, "neighbours_left_behind": 5, "other_atoms_that_moved_over_1_Å": ["Ta 1.8"], "band": [[0.0, 0.0], [0.7, 0.13], [1.2, 0.28], [1.4, 0.41], [1.5, 0.65], [1.6, 0.59], [1.8, 0.7], [1.9, 0.96], [1.9, 0.74], [1.8, 0.62]], "other_bands'_tops_eV": ["1.60 (unfinished)", "1.71 (unfinished)", "2.74 (unfinished)"], "moved_with_spin": false, "rise_in_the_cell's_pressure_from_start_to_top_GPa": 0.26}}, {"cell": 1, "barrier_eV": {"PBEsol": 1.65, "RPBE": 1.67}, "end_over_start_eV": {"r²SCAN": 0.53, "PBEsol": 0.29, "RPBE": 0.54}, "log10_of_the_hop's_rate_per_s": {"100 °C": {"r²SCAN": -10.6, "PBEsol": -9.3, "RPBE": -9.6, "spread": 1.3}, "400 °C": {"r²SCAN": 0.1, "PBEsol": 0.8, "RPBE": 0.7, "spread": 0.7}}, "in_r²SCAN": {"start's_distance_from_the_void_Å": 0.4, "at_the_start": {"neighbours": {"C": {"count": 1, "shortest_Å": 2.09, "mean_Å": 2.09}, "N": {"count": 1, "shortest_Å": 1.96, "mean_Å": 1.96}, "Ta": {"count": 8, "shortest_Å": 2.43, "mean_Å": 2.8}}, "charge_e": -0.18, "volume_Å³": 12.4, "moment_μB": 0.0}, "host_atoms_displaced_over_1_Å_at_the_start": {}, "rise_in_the_cell's_pressure_on_insertion_GPa": 0.92, "estimated_change_at_a_relaxed_volume_eV": {"solution_energy": -0.02, "barrier": -0.01}, "at_the_top": {"neighbours": {"N": {"count": 3, "shortest_Å": 1.84, "mean_Å": 2.05}, "Ta": {"count": 7, "shortest_Å": 2.44, "mean_Å": 2.88}}, "charge_e": 0.27, "volume_Å³": 11.1, "moment_μB": 0.0}, "moving_most_across_the_top": "the guest", "at_the_end": {"neighbours": {"C": {"count": 1, "shortest_Å": 2.08, "mean_Å": 2.08}, "N": {"count": 3, "shortest_Å": 1.99, "mean_Å": 2.12}, "Ta": {"count": 8, "shortest_Å": 2.63, "mean_Å": 2.84}}, "charge_e": 0.33, "volume_Å³": 10.1, "moment_μB": 0.0}, "jump_Å": 4.25, "neighbours_left_behind": 8, "other_atoms_that_moved_over_1_Å": [], "band": [[0.0, 0.0], [0.1, 0.32], [0.1, 0.61], [0.8, 1.06], [1.4, 1.46], [2.2, 1.79], [3.1, 1.2], [3.6, 1.36], [4.3, 1.0], [4.3, 0.51], [4.2, 0.64]], "band's_warnings": ["neb_end_point"], "other_bands'_tops_eV": ["1.79", "1.89", "2.23 (unfinished)", "2.25 (unfinished)", "2.59 (unfinished)"], "moved_with_spin": false, "rise_in_the_cell's_pressure_from_start_to_top_GPa": 0.17}}, {"cell": 2, "solution_energy_eV": {"r²SCAN": 0.54, "PBEsol": 0.24, "RPBE": 0.59}, "barrier_eV": {"r²SCAN": 2.36, "PBEsol": 2.71, "RPBE": 2.12}, "top_over_the_element_eV": {"r²SCAN": 2.91, "PBEsol": 2.94, "RPBE": 2.71}, "end_over_start_eV": {"r²SCAN": 0.24, "PBEsol": 0.24, "RPBE": 0.17}, "log10_of_the_hop's_rate_per_s": {"100 °C": {"r²SCAN": -19.0, "PBEsol": -23.7, "RPBE": -15.8, "spread": 7.9}, "400 °C": {"r²SCAN": -4.5, "PBEsol": -7.1, "RPBE": -2.7, "spread": 4.4}}, "in_r²SCAN": {"start's_distance_from_the_void_Å": 0.1, "at_the_start": {"neighbours": {"C": {"count": 2, "shortest_Å": 2.05, "mean_Å": 2.07}, "N": {"count": 1, "shortest_Å": 2.04, "mean_Å": 2.04}, "Ta": {"count": 9, "shortest_Å": 2.6, "mean_Å": 2.87}}, "charge_e": 0.03, "volume_Å³": 11.2, "moment_μB": 0.0}, "host_atoms_displaced_over_1_Å_at_the_start": {}, "rise_in_the_cell's_pressure_on_insertion_GPa": 0.92, "estimated_change_at_a_relaxed_volume_eV": {"solution_energy": 0.02, "barrier": -0.1}, "at_the_top": {"neighbours": {"C": {"count": 1, "shortest_Å": 2.26, "mean_Å": 2.26}, "N": {"count": 1, "shortest_Å": 2.02, "mean_Å": 2.02}, "Ta": {"count": 5, "shortest_Å": 2.45, "mean_Å": 2.72}}, "charge_e": 0.03, "volume_Å³": 13.7, "moment_μB": 0.0}, "moving_most_across_the_top": "the guest", "at_the_end": {"neighbours": {"C": {"count": 1, "shortest_Å": 1.89, "mean_Å": 1.89}, "Ta": {"count": 8, "shortest_Å": 2.52, "mean_Å": 2.66}}, "charge_e": -0.59, "volume_Å³": 13.0, "moment_μB": 0.0}, "jump_Å": 3.31, "neighbours_left_behind": 9, "other_atoms_that_moved_over_1_Å": [], "band": [[0.0, 0.0], [0.1, 0.39], [0.2, 0.86], [0.6, 1.2], [1.3, 1.73], [2.1, 2.39], [2.9, 1.4], [3.1, 0.93], [3.2, 0.79], [3.3, 0.27]], "other_bands'_tops_eV": ["2.68", "3.25 (unfinished)", "3.25 (unfinished)", "3.30 (unfinished)", "3.47 (unfinished)"], "moved_with_spin": false, "rise_in_the_cell's_pressure_from_start_to_top_GPa": 2.47}}, {"cell": 2, "solution_energy_eV": {"PBEsol": 0.54, "RPBE": 0.75}, "barrier_eV": {"PBEsol": 1.77, "RPBE": 1.53}, "top_over_the_element_eV": {"PBEsol": 2.31, "RPBE": 2.28}, "end_over_start_eV": {"PBEsol": 1.62, "RPBE": 1.34}, "log10_of_the_hop's_rate_per_s": {"100 °C": {"r²SCAN": -8.8, "PBEsol": -11.0, "RPBE": -7.8, "spread": 3.2}, "400 °C": {"r²SCAN": 1.1, "PBEsol": -0.1, "RPBE": 1.7, "spread": 1.8}}, "in_r²SCAN": {"start's_distance_from_the_void_Å": 0.3, "at_the_start": {"neighbours": {"C": {"count": 1, "shortest_Å": 2.34, "mean_Å": 2.34}, "N": {"count": 1, "shortest_Å": 2.32, "mean_Å": 2.32}, "Ta": {"count": 8, "shortest_Å": 2.5, "mean_Å": 2.81}}, "charge_e": -0.36, "volume_Å³": 13.3, "moment_μB": 0.0}, "host_atoms_displaced_over_1_Å_at_the_start": {}, "rise_in_the_cell's_pressure_on_insertion_GPa": 1.06, "estimated_change_at_a_relaxed_volume_eV": {"solution_energy": 0.02, "barrier": -0.03}, "at_the_top": {"neighbours": {"C": {"count": 2, "shortest_Å": 2.17, "mean_Å": 2.19}, "N": {"count": 1, "shortest_Å": 1.89, "mean_Å": 1.89}, "Ta": {"count": 8, "shortest_Å": 2.44, "mean_Å": 2.99}}, "charge_e": -0.05, "volume_Å³": 12.8, "moment_μB": 0.0}, "moving_most_across_the_top": "the guest", "at_the_end": {"neighbours": {"C": {"count": 2, "shortest_Å": 1.98, "mean_Å": 2.2}, "N": {"count": 1, "shortest_Å": 1.91, "mean_Å": 1.91}, "Ta": {"count": 8, "shortest_Å": 2.58, "mean_Å": 2.93}}, "charge_e": 0.08, "volume_Å³": 12.2, "moment_μB": 0.0}, "jump_Å": 2.1, "neighbours_left_behind": 6, "other_atoms_that_moved_over_1_Å": ["Ta 1.2"], "band": [[0.0, 0.0], [0.3, 0.12], [0.7, 0.49], [1.2, 1.17], [1.6, 1.5], [1.9, 1.41], [2.1, 1.34]], "other_bands'_tops_eV": ["1.50", "2.75", "2.76", "2.90 (unfinished)", "3.37 (unfinished)"], "moved_with_spin": false, "rise_in_the_cell's_pressure_from_start_to_top_GPa": 1.3}}, {"cell": 3, "solution_energy_eV": {"r²SCAN": 0.09, "PBEsol": -0.12, "RPBE": 0.15}, "barrier_eV": {"r²SCAN": 1.26, "PBEsol": 1.06, "RPBE": 1.14}, "top_over_the_element_eV": {"r²SCAN": 1.35, "PBEsol": 0.94, "RPBE": 1.29}, "end_over_start_eV": {"r²SCAN": 0.43, "PBEsol": 0.27, "RPBE": 0.42}, "log10_of_the_hop's_rate_per_s": {"100 °C": {"r²SCAN": -4.1, "PBEsol": -1.5, "RPBE": -2.5, "spread": 2.6}, "400 °C": {"r²SCAN": 3.7, "PBEsol": 5.2, "RPBE": 4.6, "spread": 1.5}}, "in_r²SCAN": {"start's_distance_from_the_void_Å": 0.2, "at_the_start": {"neighbours": {"C": {"count": 2, "shortest_Å": 2.22, "mean_Å": 2.27}, "N": {"count": 1, "shortest_Å": 2.3, "mean_Å": 2.3}, "Ta": {"count": 10, "shortest_Å": 2.57, "mean_Å": 2.94}}, "charge_e": -0.03, "volume_Å³": 12.0, "moment_μB": 0.0, "atoms_near": "C -1.47 1.40 -0.88; N 2.15 -0.72 -0.39; C -0.21 -2.20 0.75; Ta -2.13 0.91 1.12; C 0.09 -0.62 -2.50; Ta 0.95 1.55 1.98; Ta 2.00 0.99 -1.56; Ta -0.28 -1.03 2.57; Ta 0.02 -2.43 -1.38; Ta -2.26 -0.30 -1.85; Ta -0.31 3.04 -0.20; Ta 1.90 -2.39 0.89; N 2.55 2.02 0.18; Ta -0.53 1.64 -2.81; C -0.80 1.20 3.06; Ta -2.37 -2.34 0.68; N -2.28 -2.20 -1.33"}, "host_atoms_displaced_over_1_Å_at_the_start": {}, "rise_in_the_cell's_pressure_on_insertion_GPa": 0.69, "estimated_change_at_a_relaxed_volume_eV": {"solution_energy": -0.01, "barrier": -0.02}, "at_the_top": {"neighbours": {"C": {"count": 2, "shortest_Å": 1.92, "mean_Å": 2.16}, "N": {"count": 1, "shortest_Å": 2.17, "mean_Å": 2.17}, "Ta": {"count": 6, "shortest_Å": 2.38, "mean_Å": 2.77}}, "charge_e": -0.07, "volume_Å³": 12.8, "moment_μB": 0.0}, "moving_most_across_the_top": "the guest", "at_the_end": {"neighbours": {"C": {"count": 1, "shortest_Å": 1.93, "mean_Å": 1.93}, "N": {"count": 1, "shortest_Å": 1.92, "mean_Å": 1.92}, "Ta": {"count": 8, "shortest_Å": 2.43, "mean_Å": 2.84}}, "charge_e": -0.33, "volume_Å³": 13.6, "moment_μB": 0.0}, "jump_Å": 2.22, "neighbours_left_behind": 7, "other_atoms_that_moved_over_1_Å": ["Ta 1.4"], "band": [[0.0, 0.0], [0.1, 0.28], [0.1, 0.71], [0.1, 0.24], [0.6, 0.76], [1.2, 1.33], [1.8, 0.79], [2.2, 0.52]], "other_bands'_tops_eV": ["1.33", "1.87 (unfinished)", "1.95 (unfinished)", "3.15 (unfinished)"], "moved_with_spin": false, "rise_in_the_cell's_pressure_from_start_to_top_GPa": 0.59}}, {"cell": 3, "solution_energy_eV": {"PBEsol": 0.52, "RPBE": 0.89}, "barrier_eV": {"r²SCAN": 0.86, "PBEsol": 0.86, "RPBE": 0.84}, "top_over_the_element_eV": {"r²SCAN": 1.67, "PBEsol": 1.38, "RPBE": 1.73}, "end_over_start_eV": {"r²SCAN": -0.18, "PBEsol": 0.02, "RPBE": -0.29}, "log10_of_the_hop's_rate_per_s": {"100 °C": {"r²SCAN": 1.3, "PBEsol": 1.3, "RPBE": 1.6, "spread": 0.3}, "400 °C": {"r²SCAN": 6.7, "PBEsol": 6.7, "RPBE": 6.9, "spread": 0.2}}, "host_settled_by_eV": {"r²SCAN": 0.02}, "in_r²SCAN": {"start's_distance_from_the_void_Å": 0.2, "at_the_start": {"neighbours": {"C": {"count": 1, "shortest_Å": 2.14, "mean_Å": 2.14}, "N": {"count": 2, "shortest_Å": 1.98, "mean_Å": 2.23}, "Ta": {"count": 8, "shortest_Å": 2.55, "mean_Å": 2.8}}, "charge_e": 0.07, "volume_Å³": 10.8, "moment_μB": 0.0}, "host_atoms_displaced_over_1_Å_at_the_start": {"N": 1}, "rise_in_the_cell's_pressure_on_insertion_GPa": 0.8, "estimated_change_at_a_relaxed_volume_eV": {"solution_energy": -0.01, "barrier": 0.0}, "at_the_top": {"neighbours": {"C": {"count": 1, "shortest_Å": 2.21, "mean_Å": 2.21}, "N": {"count": 3, "shortest_Å": 1.98, "mean_Å": 2.17}, "Ta": {"count": 8, "shortest_Å": 2.59, "mean_Å": 2.82}}, "charge_e": 0.19, "volume_Å³": 10.4, "moment_μB": 0.0, "atoms_near": "N -0.93 -0.78 1.56; N 0.89 -1.93 0.04; C 1.45 0.86 -1.43; N -2.04 1.26 -0.29; Ta 2.50 -0.64 -0.22; Ta -0.56 1.92 -1.64; Ta 1.35 2.18 0.55; Ta 0.04 -1.24 -2.40; Ta 0.68 0.21 2.66; Ta -1.11 -2.54 0.45; N -0.37 1.89 2.12; Ta -2.70 0.25 1.39; C -1.86 -1.84 -1.67; N -0.88 0.45 -3.00; Ta -2.84 0.26 -1.90; Ta -1.60 3.05 0.85"}, "moving_most_across_the_top": "N, 2.1 Å from the guest", "at_the_end": {"neighbours": {"C": {"count": 1, "shortest_Å": 1.94, "mean_Å": 1.94}, "N": {"count": 1, "shortest_Å": 1.9, "mean_Å": 1.9}, "Ta": {"count": 9, "shortest_Å": 2.55, "mean_Å": 2.93}}, "charge_e": -0.16, "volume_Å³": 12.4, "moment_μB": 0.0}, "jump_Å": 4.27, "neighbours_left_behind": 9, "other_atoms_that_moved_over_1_Å": ["N 1.4"], "band": [[0.0, 0.0], [0.2, 0.91], [0.3, 0.51], [0.4, 0.36], [1.1, 0.66], [2.1, 0.4], [2.8, 0.39], [3.6, 0.12], [4.3, -0.21]], "other_bands'_tops_eV": ["1.68", "1.65 (unfinished)", "1.96 (unfinished)", "2.01 (unfinished)", "2.02 (unfinished)"], "moved_with_spin": false, "rise_in_the_cell's_pressure_from_start_to_top_GPa": 0.1}}], "run_times": ["a search for paths on the learned potential PET-MAD-S 1.6 (113 atoms): 1,559 s on 16 vCPUs (Intel Xeon).", "r²SCAN relaxations and elastic bands in our DFT code, for a guest in a void, 12 runs (113 atoms): 43 to 119 s each on one H200.", "searches for saddles and their ends with the learned potential PET-MAD, and not DFT, 6 runs (113 atoms): 2,106 to 4,176 s each on 16 vCPUs (AMD EPYC, Intel Xeon).", "searches for lower electronic states, and single points in r²SCAN, PBEsol and RPBE, in our DFT code, 9 runs (112 to 113 atoms): 37 to 117 s each on one H200.", "r²SCAN relaxation of an element's crystal in our DFT code (1 atoms): 9 s on 8 vCPUs (AMD EPYC).", "PBEsol relaxation of an element's crystal in our DFT code (1 atoms): 7 s on 8 vCPUs (AMD EPYC).", "RPBE relaxation of an element's crystal in our DFT code (1 atoms): 8 s on 8 vCPUs (AMD EPYC).", "searches for lower electronic states, and single points in r²SCAN, PBEsol and RPBE, in our DFT code (112 atoms): 44 s on one H100."]}